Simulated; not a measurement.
{"formula": "Sr3Mg2Cu2Sb4", "space_group": "P-3m1", "property": "infrared spectrum", "method": {"name": "r²SCAN+rVV10, from the harmonic vibrations at Γ and the Born charges, with the response to a field in r²SCAN", "program": "dft", "known_error": "In our tests of r²SCAN on 200 measured infrared and Raman lines of 41 crystals, half of the frequencies were within 1.6% and nine in ten within 7%, soft ones worst, but no intensity was compared with a measurement."}, "notes": ["By symmetry, the optical modes are 5A1g + 5Eg, seen in Raman spectra alone; and 5A2u + 5Eu, seen in infrared spectra alone.", "Only a few kinds of bond are examined in naming a mode's motion, so it may also stretch others.", "The lines are at their harmonic, transverse frequencies. Stability away from Γ wasn't calculated. Intensities are areas, averaged over directions and for a mole of the formula as it's written. A relative one has the largest as 100, and is null where symmetry forbids the line. Brackets give the direction of the field that is absorbed. Only the main shares of the kinetic energy are given.", "The values leave out spin–orbit coupling.", "The remaining notes are on the crystal's structure and ground state.", "With spin–orbit coupling a gap in r²SCAN+rVV10 is usually too narrow, so it needn't be nearer the real one than the gap without."], "caution": "The crystal's structure or ground state is in some doubt; see the notes after the results.", "structure": {"cell": {"a": 4.58, "c": 16.632}, "sites": [["Sr", "1a", 0, 0, 0], ["Sr", "2c", 0, 0, 0.2612], ["Mg", "2d", "1/3", "2/3", 0.4408], ["Cu", "2d", "1/3", "2/3", 0.8687], ["Sb", "2d", "1/3", "2/3", 0.1305], ["Sb", "2d", "1/3", "2/3", 0.6158]], "relaxed_in": "r²SCAN+rVV10", "starting_structure": "a calculated one from the Alexandria database"}, "values": {"infrared_active_lines": 10, "strongest_line_cm-1": 242, "its_intensity_km_per_mol": 709, "total_intensity_km_per_mol": 2130, "highest_polar_longitudinal_frequency_cm-1": 267, "lines": [{"frequency_cm-1": 47, "symmetry": "Eg", "relative_intensity": null, "raman_active": true, "kinetic_energy": "Sb 50%, Sr 28%, Cu 19%"}, {"frequency_cm-1": 50, "symmetry": "Eu (⊥ c)", "relative_intensity": 0, "raman_active": false, "kinetic_energy": "Sb 63%, Sr 16%"}, {"frequency_cm-1": 67, "symmetry": "A2u (∥ c)", "relative_intensity": 0, "raman_active": false, "kinetic_energy": "Sb 56%, Cu 29%"}, {"frequency_cm-1": 68, "symmetry": "A1g", "relative_intensity": null, "raman_active": true, "kinetic_energy": "Cu 47%, Sb 38%, Sr 15%"}, {"frequency_cm-1": 74, "symmetry": "Eg", "relative_intensity": null, "raman_active": true, "kinetic_energy": "Sb 72%, Cu 17%"}, {"frequency_cm-1": 91, "symmetry": "A2u (∥ c)", "relative_intensity": 1, "raman_active": false, "kinetic_energy": "Cu 54%, Sb 41%"}, {"frequency_cm-1": 96, "symmetry": "A1g", "relative_intensity": null, "raman_active": true, "kinetic_energy": "Cu 53%, Sb 38%"}, {"frequency_cm-1": 100, "symmetry": "Eu (⊥ c)", "relative_intensity": 0, "raman_active": false, "kinetic_energy": "Sr 85%"}, {"frequency_cm-1": 110, "symmetry": "Eg", "relative_intensity": null, "raman_active": true, "kinetic_energy": "Sr 67%, Sb 25%"}, {"frequency_cm-1": 111, "symmetry": "Eu (⊥ c)", "relative_intensity": 53, "raman_active": false, "kinetic_energy": "Sr 70%, Sb 15%"}, {"frequency_cm-1": 118, "symmetry": "A1g", "relative_intensity": null, "raman_active": true, "kinetic_energy": "Sb 89%"}, {"frequency_cm-1": 127, "symmetry": "A2u (∥ c)", "relative_intensity": 77, "raman_active": false, "kinetic_energy": "Sr 67%, Sb 29%"}, {"frequency_cm-1": 157, "symmetry": "A2u (∥ c)", "relative_intensity": 0, "raman_active": false, "kinetic_energy": "Sr 90%"}, {"frequency_cm-1": 160, "symmetry": "A1g", "relative_intensity": null, "raman_active": true, "kinetic_energy": "Sr 63%, Sb 34%"}, {"frequency_cm-1": 167, "symmetry": "Eu (⊥ c)", "relative_intensity": 42, "raman_active": false, "kinetic_energy": "Cu 58%, Sb 41%", "motion": "stretches Cu–Sb"}, {"frequency_cm-1": 168, "symmetry": "Eg", "relative_intensity": null, "raman_active": true, "kinetic_energy": "Cu 59%, Sb 41%", "motion": "stretches Cu–Sb"}, {"frequency_cm-1": 227, "symmetry": "A1g", "relative_intensity": null, "raman_active": true, "kinetic_energy": "Mg 97%", "motion": "stretches Mg–Sb"}, {"frequency_cm-1": 242, "symmetry": "Eu (⊥ c)", "relative_intensity": 100, "raman_active": false, "kinetic_energy": "Mg 82%, Sb 18%", "motion": "stretches Mg–Sb"}, {"frequency_cm-1": 259, "symmetry": "A2u (∥ c)", "relative_intensity": 27, "raman_active": false, "kinetic_energy": "Mg 86%", "motion": "stretches Mg–Sb"}, {"frequency_cm-1": 260, "symmetry": "Eg", "relative_intensity": null, "raman_active": true, "kinetic_energy": "Mg 89%", "motion": "stretches Mg–Sb"}]}, "ground_state": {"method": "r²SCAN+rVV10", "program": "dft", "energy_above_hull_meV_per_atom": 11, "magnetic_order": "none"}, "notes_on_the_results": {"notes": ["The Born charges, as means over directions and each element's atoms, are 2.46 for Sr, 1.66 for Mg, 0.47 for Cu and −2.91 for Sb. A line's dipole needn't follow from the mean Born charges, since their principal values run from −0.12 to 0.77 for Cu.", "The remaining notes are on the crystal's structure and ground state.", "In r²SCAN+rVV10, a gap as narrow as this crystal's is often half the real one, or less."]}, "run_times": {"this_property": ["r²SCAN+rVV10 finite-difference Γ-point phonons with their ground state (11 atoms, 98 k-points): 62 s on 16 vCPUs (AMD EPYC).", "r²SCAN DFPT permittivity and Born charges with their ground state (11 atoms, 98 k-points, 300-point k-mesh for the density and further k-points of its own for the field's response): 2.3 min on 16 vCPUs (AMD EPYC).", "Together these used 53 vCPU-minutes."]}}